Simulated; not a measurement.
{"formula": "La8Ir3PtTe4", "space_group": "R-3m", "property": "optical response and colour of a metal", "method": {"name": "r²SCAN+rVV10", "program": "dft", "known_error": "In our tests on 21 metals, its reflectance near 633 nm missed the measured one by 4 percentage points in the median, but by 19 to 28 in copper, TiN and AuAl₂, and in an earlier test by 38 in VN."}, "notes": ["The spectrum is that of independent particles, without local fields or spin–orbit coupling. The free electrons' damping isn't calculated, but taken as 0.1 eV. The transitions between bands are smeared by 0.1 eV, and their lifetimes, which would smooth peaks and dips, are left out.", "A reflectance is a flat surface's at normal incidence, and the colour is that of its mirror reflection in daylight. They and ε are means over polarisations. The film is free-standing and has that mean ε, and the sunlight is AM1.5G. The sphere is far smaller than the wavelength, and a value for a range is a mean over photon energy. The dip is the lowest clear local minimum from 390 to 750 nm, and its place is only rough.", "r²SCAN+rVV10 misplaces the f levels of La, so the transitions from or to them are unreliable.", "The lowest plasmon is taken as the first energy at which ε₁ rises through zero with an ε₂ under 2, or under 5 if that zero is sharp. The strongest peak of energy loss can lie far higher. Over 8 eV ε₁ often grazes zero, so the plasmon can be many eV wide, and another zero could have counted. Its energy hasn't been tested against measurement."], "structure": {"cell": {"a": 8.561, "c": 22.777}, "sites": [["La", "6c", 0, 0, 0.2365], ["La", "18h", 0.1632, 0.8368, 0.0965], ["Ir", "9d", 0.5, 0, 0.5], ["Pt", "3b", 0, 0, 0.5], ["Te", "3a", 0, 0, 0], ["Te", "9e", 0.5, 0, 0]], "relaxed_in": "r²SCAN+rVV10", "starting_structure": "a calculated one from the Alexandria database"}, "values": {"unscreened_plasma_energy_of_free_electrons_eV": 3.46, "least_unscreened_plasma_energy_over_polarisations_eV": 3.38, "polarisation_of_plasmon_and_onset": "none, as they are those of the mean ε", "lowest_plasmon_eV": 13.3, "interband_onset_eV": null, "reflectance_percent": {"450 nm": 42, "550 nm": 34, "633 nm": 32, "650 nm": 30}, "permittivity_at_633_nm": {"ε1": 11, "ε2": 5.2}, "dip_in_reflectance": {"wavelength_nm": 730, "reflectance_percent": 23}, "interband_ε2": {"0.5 eV": 8.2, "0.75 eV": 8.6, "1 eV": 8.4, "1.25 eV": 8.9, "1.5 eV": 6.5, "2 eV": 5.8, "3 eV": 17, "5 eV": 9.3}, "colour_CIELAB": {"L*": 66, "a*": -1, "b*": -9, "C*": 9}, "sunlight_absorbed_by_an_opaque_piece_percent": 61, "daylight_through_a_10_nm_film_percent": 44, "width_of_hyperbolic_range_eV": 0.0, "absorption_of_a_small_sphere_in_water_um2_per_um3": {"400 to 700 nm": 7.8, "700 to 1350 nm": 9.6}, "mean_interband_ε2_from_800_to_2500_nm": 8.2}, "ground_state": {"method": "r²SCAN+rVV10", "program": "dft", "energy_above_hull_meV_per_atom": 25, "magnetic_order": "none"}, "notes_on_the_results": {"notes": ["The free electrons' plasma energy is 3.46 eV (3.4 across c and 3.6 along c). The mean ε₁ first rises through zero at 1.00 eV, but with an ε₂ of 9.6 that is too damped to count as a plasmon. The lowest zero that is sharp, or has little loss, is the plasmon at 13.30 eV.", "Up to 8 eV, the mean ε₂ of the transitions between bands has a local peak of 17 at 3.0 eV. It is already over 1 at 0.3 eV, the lowest energy that is looked at, so no onset is given. A clear window, in which it stays under 1 just above the plasmon, is looked for only where the plasmon lies under 5 eV.", "Between 0.5 and 5 eV, a small sphere of it in water absorbs with its most prominent peak at 1.52 eV, where its cross-section for each volume is 12 μm² per μm³ and ε is 2.2 + 7.5i for the polarisation that absorbs most. By 5 eV that cross-section has risen further, to 51. The sphere's plasmon needs ε₁ near −3.5 and a small ε₂.", "From 3.62 eV to 4.04 eV, ε₁ is negative for one polarisation and positive for another, and that is the widest of several such stretches. But to count as hyperbolic it has to be larger in size than ε₂ in both, and no such range is 0.05 eV wide. Within that stretch it comes nearest at 3.80 eV, where ε is −3.2 + 11i across c and 4.2 + 11i along c."]}, "run_times": {"this_property": ["r²SCAN+rVV10 single point with independent-particle optics (16 atoms, 5×5×5 k-mesh, 358 bands, k·p interpolation between the k-points): 1.9 min on 16 vCPUs (Intel Xeon)."]}}